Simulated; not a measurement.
{"formula": "Ba3CuTi2O8", "space_group": "C2/m", "property": "magnetic ordering temperature, exchange couplings and magnons", "method": {"name": "r²SCAN+U (U = 3 eV on Cu and 1.4 eV on Ti) fit to collinear orders' energies, with a classical Monte Carlo", "program": "The DFT code and UppASD 6.0.2", "known_error": "Our tests had too few crystals with such spins to give its error."}, "notes": ["These values belong to the calculated collinear order, which may well not be the real one, and another order would have others.", "The couplings are from the energies of collinear orders, with the relaxed crystal held. 10 runs were made, in cells of up to 28 atoms. The k-meshes have 24 points.", "Without a U, this fit gave KCuF₃ five times its measured temperature, so with spins on Cu its temperatures may be far too high.", "The model leaves out anisotropy, which can hold a collinear order against a small gain.", "The Curie–Weiss temperature is much rougher than an ordering temperature, and can have the wrong sign where couplings compete.", "A coupling's neighbours are the number of such pairs that an atom of its first site has, on average.", "With the same couplings, quantum spins S would have mean-field and Curie–Weiss temperatures (S + 1)/S times as large as these classical ones.", "With a U the couplings and magnons may still be too strong. Classical spins order too low, which can hide that in the temperature.", "The remaining notes are on the crystal's structure and ground state.", "In our tests on ten oxides and oxychlorides of divalent Cu, the gap in r²SCAN with a U missed measured ones by 0.4 eV on average, and was from 1.0 too narrow to 0.4 too wide.", "r²SCAN+U can choose the wrong magnetic order, or give one to a crystal that really has none.", "With a U, an order of the d orbitals can distort a crystal far more than it really does."], "caution": "Some of these results are doubtful; see the notes after them.", "structure": {"cell": {"a": 10.514, "b": 5.589, "c": 7.483, "beta": 95.03}, "sites": [["Ba", "2a", 0, 0, 0], ["Ba", "4i", 0.3306, 0, 0.649], ["Cu", "2c", 0, 0, 0.5], ["Ti", "4i", 0.3446, 0, 0.2176], ["O", "4i", 0.1853, 0, 0.2925], ["O", "4i", 0.3521, 0, 0.9813], ["O", "8j", 0.0748, 0.2414, 0.6721]], "relaxed_in": "r²SCAN+U (U = 3 eV on Cu and 1.4 eV on Ti)", "starting_structure": "a calculated one from the Alexandria database"}, "values": {"curie_temperature_K": null, "mean_field_temperature_K": null, "curie_weiss_temperature_K": 1.8, "model_keeps_the_order": false, "magnon_bandwidth_meV": null, "mean_spins_with_what_they_induce_μB": {"Cu": 1.0}, "chief_couplings": [{"pair": "Cu–Cu", "distance_Å": 5.59, "neighbours": 2, "J_meV": 0.26}, {"pair": "Cu–Cu", "distance_Å": 5.95, "neighbours": 4, "J_meV": -0.01}, {"pair": "Cu–Cu", "distance_Å": 7.48, "neighbours": 2, "J_meV": 0.0}, {"pair": "Cu–Cu", "distance_Å": 9.2, "neighbours": 4, "J_meV": 0.0}, {"pair": "Cu–Cu", "distance_Å": 9.34, "neighbours": 4, "J_meV": 0.0}]}, "ground_state": {"method": "r²SCAN+U", "program": "dft", "energy_above_hull_meV_per_atom": 64, "magnetic_order": "ferromagnetic", "kind_of_order_is_decided_in_this_method": false}, "notes_on_the_results": {"notes": ["They are fitted to E = −Σ J e·e over pairs of unit vectors, so a positive J favours parallel spins. There are 5 couplings, out to 9.3 Å, which take in those of longer bonds. They have as many terms as there are energies, so nothing tests the fit. One of the orders lies 0.06 meV per spin below the calculated order.", "All of one atom's couplings add up to: Cu +0.46 meV.", "Cooled in UppASD, the model ends in another collinear order, 0.06 meV per spin below this order. That gain is 19.4% of the cooled state's energy. In that state the Cu–Cu pairs at 5.95 Å that are parallel in this order have a mean cosine of −1.00, and the Cu–Cu pairs at 9.34 Å that are parallel in this order have a mean cosine of −1.00.", "In a classical Monte Carlo (UppASD) the cooled state orders at 0.70 K, against 2.2 K in mean field. Since that state isn't the collinear order that was calculated, neither of its temperatures is given as a value. In one direction its order has next to no stiffness, since its layers or chains are hardly coupled or since couplings cancel, and a lone layer or chain of such spins never quite orders. So the Monte Carlo's figure is only an estimate: the temperature at which the order spreads across the finite sample that was simulated, or across one of its layers. Whether and where the real crystal orders would depend on its anisotropy and on quantum fluctuations, which are left out.", "The remaining notes are on the crystal's structure and ground state.", "The crystal's relaxation began in space group P-3m1 with 14 atoms in the primitive cell, and didn't keep that symmetry.", "The magnetic order is undecided, since the lowest states are too close to rank with confidence."]}, "run_times": {"this_property": ["r²SCAN+U single point, 10 runs (28 atoms, 24 k-points, spin-polarised): 13 to 22 s each on 16 vCPUs, summing to 2.6 min.", "UppASD, classical Heisenberg Monte Carlo temperature scan with the model's ground state (1 spin and 8 couplings per cell, supercells of some thousands of spins): 43 s on 16 vCPUs (AMD EPYC).", "Together these used 54 vCPU-minutes."]}}